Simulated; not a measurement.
{"material": "amorphous Hf₅₁Zr₂₉Y₁₂Ti₈ oxide", "nominal_atomic_percent": {"Hf": 17.35, "O": 65.99, "Ti": 2.72, "Y": 4.08, "Zr": 9.86}, "how_its_cells_were_made": "The learned potential PET-MAD-S 1.6 cooled 6 melts of about 101 atoms (starting temperature 4300 to 4500 K) at 95 to 99 K/ps, with its pressure corrected to DFT's, to 45% of their starting temperature, and then to 300 K in a few ps. VASP, in r²SCAN+rVV10 without spin, then relaxed each glass's atoms and volume at 0 K. Springs kept the hot anions from pairing. So fast a quench leaves more disorder than a real glass has, and the composition may really crystallise or unmix.", "cell": "Number 4 of 6. One cell's values scatter about the glass's.", "atoms_in_the_cell": {"Hf": 17, "O": 66, "Ti": 3, "Y": 4, "Zr": 10}, "structure": {"method": "A learned potential's quench, last relaxed in r²SCAN+rVV10 by our DFT code.", "cubic_cell_side_angstrom": 10.947, "positions_angstrom": {"Hf": [[9.55, 10.57, 8.45], [0.03, 0.67, 2.69], [4.25, 6.66, 0.51], [5.36, 10.4, 5.33], [0.29, 4.27, 1.51], [9.78, 7.86, 6.44], [3.69, 2.45, 5.49], [0.97, 5.99, 4.54], [4.9, 3.64, 0.33], [9.03, 3.69, 3.55], [4.56, 8.66, 8.59], [1.4, 7.9, 8.37], [6.21, 1.96, 3.16], [3.52, 7.55, 5.77], [8.29, 7.63, 9.37], [5.34, 0.48, 10.91], [6.01, 5.21, 3.88]], "O": [[2.16, 1.32, 6.49], [6.36, 7.68, 8.56], [5.56, 9.39, 3.56], [7.94, 8.12, 5.26], [4.63, 0.79, 6.59], [4.22, 7.93, 2.03], [2.96, 6.3, 4.4], [10.17, 2.47, 2.26], [2.04, 3.86, 5.8], [5.55, 6.49, 5.5], [9.94, 10.02, 2.05], [3.73, 10.65, 0.89], [7.31, 1.0, 10.74], [4.69, 5.05, 1.76], [7.88, 8.87, 2.43], [1.42, 5.91, 8.76], [7.33, 10.85, 5.39], [5.3, 8.8, 6.58], [3.27, 9.43, 5.05], [0.27, 7.09, 3.07], [1.4, 7.51, 6.19], [5.18, 1.96, 1.43], [8.44, 8.89, 7.63], [9.27, 4.99, 1.95], [4.77, 10.6, 9.13], [10.26, 4.1, 7.89], [0.49, 6.0, 0.45], [6.75, 6.6, 2.64], [7.86, 4.97, 4.83], [4.99, 3.51, 4.33], [4.62, 0.95, 4.06], [10.48, 0.99, 6.89], [6.77, 3.95, 10.79], [6.24, 9.65, 0.66], [4.45, 2.13, 9.88], [1.6, 9.04, 1.68], [10.31, 9.14, 4.98], [9.88, 3.25, 5.47], [8.08, 6.3, 7.22], [1.8, 3.23, 0.75], [2.77, 9.32, 7.74], [0.96, 0.56, 0.83], [8.8, 9.56, 10.05], [1.6, 0.26, 3.79], [9.7, 0.63, 4.32], [2.0, 0.48, 9.42], [8.96, 7.43, 0.48], [8.07, 0.82, 7.93], [0.06, 9.35, 7.55], [3.39, 8.12, 10.16], [4.2, 3.09, 7.27], [3.65, 6.89, 7.68], [7.48, 0.53, 2.55], [7.68, 2.4, 4.46], [10.26, 5.96, 5.77], [3.99, 5.07, 10.14], [7.9, 3.3, 7.22], [1.74, 2.95, 8.6], [10.17, 7.16, 8.5], [7.06, 3.88, 2.57], [10.04, 1.14, 9.73], [0.71, 8.61, 10.2], [0.38, 4.39, 3.51], [8.52, 5.59, 9.88], [6.14, 7.03, 0.24], [10.33, 3.58, 10.62]], "Ti": [[8.81, 4.7, 6.49], [6.12, 8.34, 2.13], [6.79, 7.49, 6.54]], "Y": [[3.17, 4.77, 8.19], [8.3, 2.6, 9.46], [1.25, 10.27, 5.86], [3.28, 9.89, 2.9]], "Zr": [[7.65, 5.57, 0.91], [8.6, 9.84, 4.04], [0.62, 2.81, 6.8], [3.53, 1.25, 8.26], [10.86, 7.85, 1.28], [8.57, 1.54, 6.06], [8.15, 10.37, 0.91], [0.88, 2.02, 10.34], [2.08, 9.95, 10.89], [10.57, 5.34, 9.49]]}}, "density": {"method": "The volume that VASP's r²SCAN+rVV10 gave after the learned potential's quench.", "known_error": "It was 4% from the measured density (root mean square) in 45 oxide glasses and dense films.", "g_per_cm3": 6.96}, "thermal_conductivity": {"method": "Calculated by the harmonic theory of Allen and Feldman, in r²SCAN+rVV10 without spin, by our plane-wave PAW DFT code. That relaxed the cell's atoms again at its volume, to 0.003 eV/Å, and found its force constants by perturbation theory, at 500 eV and Γ. They were interpolated to 4×4×4 wavevectors, with the long-ranged forces of the Born charges. A mode's diffusivity sums its couplings to the others by the heat flux, and we gave that sum's delta function a Gaussian's standard deviation of 1.1 meV, which is four spacings of the lower half of the modes. The modes have Bose–Einstein statistics, and the structure is frozen at every temperature. Anharmonicity, the long free paths of sound waves, any electrons' heat and a film's interfaces are left out.", "known_error": "It usually reads low, and it failed its check on films. For about 55 bulk oxide glasses at room temperature, it gave a median 0.8 of the measured value, and 0.65 to 1.1 for eight in ten. About a quarter of those were measured as diffusivities, which we multiplied by our own heat capacities. For 19 oxide and nitride films the median was 0.8 too, but that range was 0.5 to 1.6, and it predicted the changes between one laboratory's films no better than assuming none. In–Zn and In–Ga–Zn oxides read 0.45 to 0.75, and no oxide of Hf or Zr could be checked. Other temperatures are nearly unchecked, and the cold values can be much lower still, as Si₃N₄'s was at 100 K.", "cautions": ["Some of these results are doubtful; see the notes after them."], "at_300_k_w_per_m_k": 0.812, "along_x_y_and_z_at_300_k_w_per_m_k": [0.704, 0.867, 0.864], "by_temperature_w_per_m_k": {"100 K": 0.391, "150 K": 0.549, "200 K": 0.667, "250 K": 0.752, "300 K": 0.812, "400 K": 0.886, "500 K": 0.927, "600 K": 0.951}, "notes_on_the_results": {"cautions": ["In this cell, some interpolated modes away from Γ are imaginary, and are left out."]}}, "dielectric_response": {"method": "Perturbation theory in r²SCAN+rVV10 by our DFT code, on a shifted 2×2×2 mesh, with the ions' part from the harmonic modes at Γ. One soft mode can dominate that part in a cell.", "known_error": "These weren't themselves checked against measurements. In 356 oxide cells both constants were a median 2% above those of a method in VASP, whose static constant erred by about 25% against measured oxides. That one was 1.6 to 1.8 times too high for five of nine films with much La or Zr, and only 0.4 to 0.6 of the four highest measured constants, those of Nb₂O₅, SrTa₂O₆, LaLuO₃ and a bismuth borate.", "electronic_dielectric_constant": 4.33, "static_dielectric_constant": 26.7, "mean_born_charges_e": {"Hf": 4.95, "O": -2.51, "Ti": 4.98, "Y": 4.04, "Zr": 5.07}}, "run_times": ["r²SCAN+rVV10 relaxation, perturbation theory with a field and Allen–Feldman sums in our DFT code (100 atoms): 798 s on 16 vCPUs (AMD EPYC)."]}